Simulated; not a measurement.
{"guest": "Ru", "face": "IrAl(110)", "about": "Ru in place of Al, from the face inwards. That bears on whether it gathers at the face of a growing film of IrAl, or is buried in it. The face was cut from the crystal with a = 3.01 Å, with Al and Ir outermost.", "method": "Plane-wave PAW DFT in VASP 6.6.1, with its usual datasets at 450 eV. rev-vdW-DF2 made the structures, from the proposals of the learned potential PET-MAD. RPBE, BEEF-vdW and r²SCAN+rVV10 are single points on those, with all lengths scaled to each one's own lattice. The face is an ideal one, in a small cell with no other defect, and energies are electronic unless they say otherwise. The slab is Al24Ir24, 10.8 Å thick with its lowest 16 atoms held, in a cell of 0.51 nm² by 24.1 Å. Its k-mesh is 3×3 for structures and 5×5 for energies, which are extrapolated from a Gaussian smearing of 0.2 eV, and have a dipole correction. The slab's runs have no spin, and each state was tested for a magnet from one start in rev-vdW-DF2. Against rev-vdW-DF2's, lengths are +0.8% in RPBE, +0.5% in BEEF-vdW, -0.5% in r²SCAN+rVV10. The guest is counted from solid Ru, and the atom that it replaces from solid Al, which needn't be in equilibrium with this compound.", "search": "One Al atom was replaced in each of 3 of its planes. At each site, PET-MAD relaxed 32 starts up to 1.5 Å off the site, and DFT the lowest one or two that stayed within 2.4 Å of it and left the other atoms on theirs. Any structure in which whole planes of the film had slid was set aside, even if lower, since these values are for the unfaulted film. The guest may be lower between the atoms, on top of the face, or where a neighbour has filled the site, none of which is sought here, and nor is any barrier.", "known_errors": ["Our check against measurements, mostly quoted ones, had only lone atoms in pure metals, with no halogen and only two on a lattice site. It added the interstitials' zero-point energies. For the deepest H's energy against the enthalpy of solution in the bulk, in 14 cases (H), rev-vdW-DF2 was off by a mean 0.11 eV (24% of their mean size), and by 21% in the changes between them, which met our mark. The first figure is 42% in RPBE, 52% in BEEF-vdW and 23% in r²SCAN+rVV10. For the face's state against the deepest, beside the enthalpy of segregation, in 15 cases (C, S, Si and H), rev-vdW-DF2 was off by a mean 0.29 eV (23% of their mean size), and by 56% in the changes between them, which missed our mark. The first figure is 25% in RPBE, 25% in BEEF-vdW and 30% in r²SCAN+rVV10. Those on a lattice site were off by 0.70 eV (50%) and 0.75 eV (79%), against measurements that we had marked beforehand as weak.", "In random samples, the differences between a case's states and tops moved by a mean 0.01 eV (1% of their mean size) and at most 0.10 eV, in 174 cases, with two more k-points each way in rev-vdW-DF2. Lone atoms' formation energies then moved by a mean 0.01 eV (1% of their mean size) and at most 0.14 eV, in 171 cases. The Bader charges' grid wasn't tested.", "Our DFT code, a second code with its own datasets, differed on the energies between states and tops by a mean 0.02 eV (1% of their mean size) and at most 0.14 eV, in 122 cases, and in r²SCAN+rVV10 by a mean 0.02 eV (1% of their mean size) and at most 0.15 eV, in 122 cases. It didn't repeat the formation energies.", "On lattice sites, a larger slab moved those differences in rev-vdW-DF2 by a mean 0.11 eV (13% of their mean size) and at most 0.53 eV, in 18 cases, and the formation energies by a mean 0.09 eV (5% of their mean size) and at most 0.59 eV, in 20 cases.", "Between the atoms, a larger slab moved those differences in rev-vdW-DF2 by a mean 0.08 eV (4% of their mean size) and at most 0.37 eV, in 9 cases, and the formation energies by a mean 0.05 eV (4% of their mean size) and at most 0.20 eV, in 9 cases.", "With three times the starts, on the same potential, 1 of 119 states and 1 of 15 tops were new or over 0.05 eV lower."], "sites": [{"site_under_the_outermost_atoms_Å": 0.0, "the_guest_lies": "in the site", "formation_energy_eV": {"rev-vdW-DF2": 3.31, "RPBE": 3.08, "BEEF-vdW": 3.11, "r²SCAN+rVV10": 3.5, "range": "0.42 eV, 13% of their mean size", "signs": "agree"}, "energy_over_that_at_4.4_Å_eV": {"rev-vdW-DF2": -0.77, "RPBE": -0.88, "BEEF-vdW": -0.86, "r²SCAN+rVV10": -0.92, "range": "0.15 eV, 17% of their mean size", "signs": "agree"}, "in_rev-vdW-DF2": {"move_off_the_site_Å": 0.06, "height_over_the_clean_face's_outermost_atoms_Å": -0.06, "nearest_neighbours_Å": {"Ir": [2.65, 2.65, 2.65, 2.65, 2.7, 2.7], "Al": [2.91, 2.91, 3.06, 3.07]}, "bader_charge_e": 0.08, "largest_move_of_a_film_atom_Å": 0.11, "it_and_its_neighbours_Å": "Ru 0.00 0.00 -0.06; Ir -0.02 -2.64 -0.26; Ir 0.02 2.64 -0.26; Ir 2.48 0.90 -0.26; Ir -2.48 -0.90 -0.26; Ir 1.22 -0.86 -2.31; Ir -1.22 0.86 -2.31; Al -2.37 1.68 0.05; Al 2.38 -1.68 0.05; Al 1.23 1.75 -2.26; Al -1.24 -1.75 -2.26"}}, {"site_under_the_outermost_atoms_Å": 2.2, "the_guest_lies": "in the site", "formation_energy_eV": {"rev-vdW-DF2": 3.69, "RPBE": 3.57, "BEEF-vdW": 3.6, "r²SCAN+rVV10": 4.02, "range": "0.45 eV, 12% of their mean size", "signs": "agree"}, "energy_over_that_at_4.4_Å_eV": {"rev-vdW-DF2": -0.39, "RPBE": -0.39, "BEEF-vdW": -0.37, "r²SCAN+rVV10": -0.4, "range": "0.03 eV, 8% of their mean size", "signs": "agree"}, "in_rev-vdW-DF2": {"move_off_the_site_Å": 0.07, "height_over_the_clean_face's_outermost_atoms_Å": -2.17, "nearest_neighbours_Å": {"Ir": [2.55, 2.55, 2.63, 2.63, 2.63, 2.63, 2.73, 2.73], "Al": [2.95, 2.95, 3.01, 3.02, 3.04, 3.04]}, "bader_charge_e": 0.15, "largest_move_of_a_film_atom_Å": 0.11, "it_and_its_neighbours_Å": "Ru 0.00 0.00 -2.17; Ir 1.27 -0.90 -0.15; Ir -1.27 0.90 -0.15; Ir -2.48 -0.87 -2.32; Ir 0.00 -2.63 -2.32; Ir 0.00 2.63 -2.32; Ir 2.48 0.87 -2.32; Ir 1.24 -0.87 -4.45; Ir -1.24 0.88 -4.45; Al 2.41 -1.70 -2.23; Al -2.41 1.70 -2.23; Al -1.22 -1.73 -0.03; Al 1.22 1.73 -0.03; Al -1.21 -1.72 -4.36; Al 1.22 1.72 -4.36"}}, {"site_under_the_outermost_atoms_Å": 4.4, "the_guest_lies": "in the site", "formation_energy_eV": {"rev-vdW-DF2": 4.08, "RPBE": 3.96, "BEEF-vdW": 3.97, "r²SCAN+rVV10": 4.42, "range": "0.46 eV, 11% of their mean size", "signs": "agree"}, "in_rev-vdW-DF2": {"move_off_the_site_Å": 0.04, "height_over_the_clean_face's_outermost_atoms_Å": -4.35, "nearest_neighbours_Å": {"Ir": [2.59, 2.59, 2.64, 2.64, 2.64, 2.64, 2.67, 2.67], "Al": [2.95, 2.95, 3.0, 3.0, 3.02, 3.02]}, "bader_charge_e": 0.09, "largest_move_of_a_film_atom_Å": 0.09, "it_and_its_neighbours_Å": "Ru 0.00 0.00 -4.35; Ir 1.25 -0.88 -2.26; Ir -1.24 0.88 -2.26; Ir -2.49 -0.88 -4.40; Ir 0.00 -2.64 -4.40; Ir 0.01 2.64 -4.40; Ir 2.49 0.89 -4.40; Ir -1.24 0.88 -6.55; Ir 1.24 -0.88 -6.55; Al -2.41 1.70 -4.37; Al 2.41 -1.70 -4.37; Al 1.22 1.72 -2.23; Al -1.22 -1.72 -2.23; Al 1.22 1.72 -6.51; Al -1.22 -1.72 -6.51"}}], "run_times": ["rev-vdW-DF2 single points on a crystal at several volumes in VASP, 3 runs (1 to 2 atoms): 364 to 395 s each on 16 vCPUs (AMD EPYC).", "RPBE single points on a crystal at several volumes in VASP, 3 runs (1 to 2 atoms): 19 to 45 s each on 16 vCPUs (AMD EPYC).", "BEEF-vdW single points on a crystal at several volumes in VASP, 3 runs (1 to 2 atoms): 347 to 438 s each on 16 vCPUs (AMD EPYC).", "r²SCAN+rVV10 single points on a crystal at several volumes in VASP, 3 runs (1 to 2 atoms): 100 to 132 s each on 16 vCPUs (AMD EPYC).", "a search with the learned potential PET-MAD, 4 runs (48 atoms): 35 to 47 s each on 16 vCPUs (AMD EPYC).", "rev-vdW-DF2 relaxation of a slab in VASP, with the learned potential PET-MAD choosing the steps, 5 runs (48 atoms): 260 to 588 s each on 16 vCPUs (AMD EPYC).", "rev-vdW-DF2 single point on a slab in VASP, with Bader's charges by critic2, 4 runs (48 atoms): 314 to 397 s each on 16 vCPUs (AMD EPYC, Intel Xeon).", "RPBE, BEEF-vdW and r²SCAN+rVV10 single points on a slab in VASP, 4 runs (48 atoms): 1,047 to 1,588 s each on 16 vCPUs (AMD EPYC).", "rev-vdW-DF2 test for spin in VASP, 4 runs (48 atoms): 479 to 850 s each on 16 vCPUs (AMD EPYC, Intel Xeon)."]}